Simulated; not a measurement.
{"property": "XPS core-level shifts at a defect", "host": "monoclinic HfO₂", "formula": "HfO2", "space_group": "P2_1/c", "defect": "S on a site of O next to W on a site of Hf", "symbol": "S_O–W_Hf(+2)", "charge": 2, "series": ["Core-level shifts of W in monoclinic HfO₂", "Core-level shifts of S in monoclinic HfO₂", "Core-level shifts of the host's atoms around a guest on a site of O next to W on a site of Hf in monoclinic HfO₂"], "method": "Every value is calculated by DFT, and not measured, in the plane-wave PAW program VASP 6.6.1. The cell has 144 sites, on a lattice from r²SCAN in our DFT code, with one mean-value k-point, a cutoff of 410 eV and the PAW files Hf_sv_GW, O, S_GW and W_sv. The start is the lowest state of this charge in an earlier search of many sites, shapes and spins, in r²SCAN and HSE06. Its relaxation is in the meta-GGA r²SCAN, as a closed shell. That state's bonds, charges and core levels are used to choose at most three atoms, within 5.5 Å of the defect. On that structure, r²SCAN, the screened hybrid HSE06 and the GGA PBEsol give each one's binding energy as the difference of two total energies (ΔSCF), without and with a whole core hole. Its electron leaves the cell, the valence electrons relax, and the atoms and the other core electrons are held. The hole has no spin, and there is no spin–orbit coupling. Such an energy holds a constant of the PAW file, so only its shift is given, from a reference in the same supercell. Our own code aligns each cell with the perfect one by its far atoms' core levels, and takes out the potential of a charged defect's images, as Kumagai and Oba's point charges (Phys. Rev. B 89, 195205) in the crystal's calculated static permittivity. Bader charges are from critic2, with the smooth valence density summed in the whole density's basins, so they can differ from all-electron ones. The warm-ups start from neutral atoms' density, which in a charged cell draws a harmless warning from VASP's mixer (BRMIX).", "definitions": "A positive shift is to a higher binding energy. It's that between two peaks of one sample, with one Fermi level, in the limit of few defects. A defect that moves the Fermi level also moves all the peaks together, which isn't counted. A charged defect's own potential is counted, with no screening by free carriers or by a nearby defect of the other sign. The initial-state part is from the Kohn–Sham core level in the ground state, and the screening part is the rest, which is negative where the electrons screen the hole better than at the reference. The final state is the one that an SCF with a closed shell reached, and there are no satellites, widths or intensities. Few atoms lie beside a dilute defect, so a shift doesn't show that its peak could be seen. A small v is a vacancy.", "lab_check": "This method missed its lab check, whose mark was a mean miss of 25%. On 36 shifts of a host's atom with one or two known bonds changed, r²SCAN's mean miss was 0.63 eV, or 56% of the measured shifts' mean size (59% in HSE06 and 52% in PBEsol). Of the 34 that were measured at 0.3 eV or more, it gave 33 the right sign and 1 almost no shift, but it gave the smaller shift of Si–H in silicon the wrong sign. All are lines of O, C, Si, Ge or As, so no metal's line was checked, and none was measured at a lone defect in a bulk crystal. They are of the same bond at a surface, at an interface or in a film, where its strain, screening and charge differ. Our shift was too large in 13 of the 14 where our defect was charged (mostly O–H), and too small in 15 of the 22 where it was neutral. On 6 shifts between two forms of a guest, mostly in heavily doped or implanted samples, r²SCAN's mean miss was 2.55 eV (89%), with every sign right. Most of that miss is from two shifts in SiO₂ between forms of opposite charge, which it made about 2.5 times too large.", "known_error": "In our tests in r²SCAN, a cell about twice as large moved 35 shifts at 16 charged defects by a mean 0.02 eV (1.5% of their mean size) and at most 0.08, and 12 shifts at 6 neutral ones by a mean 0.04 eV (6%) and at most 0.15, at a deep defect in silicon. A cutoff of 600 eV with harder PAW files for the light elements moved 20 shifts by a mean 0.01 eV (0.7%). Like atoms' core levels in the perfect cells differ by up to 0.04 eV, and mostly by under 0.01, so a shift of under 0.1 eV means little. Searching 61 defects again, with three times the random moves, found a lower state at 7 of their 183 stable charges (4%).", "notes": ["A list of an atom's neighbours stops at twelve or fourteen, and may skip mere contacts, so more atoms can lie within its range of lengths.", "In our tests on a few gas molecules, the frozen core of this PAW file for S made S 2p shifts about 6% larger than all-electron ΔSCF's in PySCF.", "In our tests on a few gas molecules, this PAW file for Hf, with its frozen core, made Hf 4f shifts from the HfO₂ molecule's line about 0.3 eV (19%) larger than all-electron ΔSCF's in PySCF."], "lines": [{"line": "W 4f", "atom": "W1", "which": "the defect's own W", "neighbours_in_r²SCAN": "6 O at 1.87 to 2.17 Å and 1 S at 2.28 Å", "Bader_charge_in_r²SCAN_e": 2.84, "against": "the line of W_Hf(+2) in the same crystal", "shift_eV": {"r²SCAN": -0.57, "HSE06": -0.63, "PBEsol": -0.53}, "agreement_between_methods": "The three methods agree on the sign. They span 0.10 eV, or 17% of their mean size.", "parts_in_r²SCAN_eV": {"initial_state": -0.4, "screening": -0.17}, "alignment_and_images_included_in_r²SCAN_eV": 0.06, "reference_sites_in_r²SCAN": [{"neighbours": "7 O at 1.87 to 2.19 Å", "Bader_charge_e": 3.05}]}, {"line": "S 2p", "atom": "S2", "which": "the defect's own S", "neighbours_in_r²SCAN": "1 W at 2.28 Å, 4 Hf at 2.43 to 3.21 Å and 7 O at 2.60 to 2.92 Å", "Bader_charge_in_r²SCAN_e": -0.9, "against": "the line of S_O(0) in the same crystal", "shift_eV": {"r²SCAN": 1.03, "HSE06": 1.09, "PBEsol": 0.97}, "agreement_between_methods": "The three methods agree on the sign. They span 0.12 eV, or 12% of their mean size.", "parts_in_r²SCAN_eV": {"initial_state": 1.24, "screening": -0.21}, "alignment_and_images_included_in_r²SCAN_eV": 0.35, "reference_sites_in_r²SCAN": [{"neighbours": "5 Hf at 2.37 to 3.18 Å and 8 O at 2.68 to 3.00 Å", "Bader_charge_e": -1.11}]}, {"line": "Hf 4f", "atom": "Hf10", "which": "the Hf whose bonds the defect changes most, or one of several such, which is on or near a site of its own, 2.6 Å from the nearest part of the defect", "neighbours_in_r²SCAN": "6 O at 2.03 to 2.26 Å and 1 S at 2.58 Å", "Bader_charge_in_r²SCAN_e": 2.6, "against": "the line of Hf in the perfect crystal", "shift_eV": {"r²SCAN": 0.35, "HSE06": 0.38, "PBEsol": 0.33}, "agreement_between_methods": "The three methods agree on the sign. They span 0.05 eV, or 14% of their mean size.", "parts_in_r²SCAN_eV": {"initial_state": 0.51, "screening": -0.16}, "alignment_and_images_included_in_r²SCAN_eV": 0.4, "reference_sites_in_r²SCAN": [{"neighbours": "7 O at 2.04 to 2.25 Å", "Bader_charge_e": 2.65}]}], "structure_in_r²SCAN": {"shape": "One W lies on a 7-fold site of Hf, with 6 O at 1.87 to 2.17 Å and 1 S at 2.28 Å. One S lies 0.73 Å from a 3-fold site of O, with 1 W at 2.28 Å, 2 Hf at 2.43 to 2.58 Å and 9 O at 2.60 to 2.98 Å. Those two atoms are 2.28 Å apart. The site of O that holds S is of kind 2 of 2, which has 3 Hf at 2.04 to 2.14 Å in the perfect crystal.", "largest_force_eV_per_Å": 0.04, "triplet_above_the_closed_shell_at_this_structure_and_k_point_eV": 2.24, "nearest_and_most_shifted_atoms": {"columns": "atom, x, y and z (Å from the defect's middle), Bader charge (e), and initial-state shift (eV; Hf 4f, O 1s, S 2p and W 4f) from its own site in the perfect crystal, or for one of the defect's own atoms from its reference", "rows": ["W1 -0.525 -1.007 0.095 +2.84 -0.40", "S2 0.526 1.008 -0.095 -0.90 +1.24", "O3 1.156 -1.823 0.231 -1.15 +1.74", "O4 -1.002 -2.300 -1.270 -1.24 +1.36", "O5 -1.420 -2.370 1.237 -1.25 +1.23", "O6 -1.966 0.151 0.970 -1.27 +0.90", "O7 -1.425 0.077 -1.538 -1.28 +0.99", "O8 0.177 -0.458 2.078 -1.24 +0.64", "Hf9 2.789 1.859 -0.378 +2.57 +0.34", "Hf10 0.079 1.385 -2.611 +2.60 +0.51", "O11 1.518 3.426 0.234 -1.28 +0.28", "O12 -1.039 2.928 -1.420 -1.35 +0.33", "O13 1.842 2.375 -2.265 -1.29 +0.42", "O14 -1.469 2.770 1.226 -1.35 +0.33", "O15 3.198 0.302 1.026 -1.34 +0.41", "Hf16 -0.769 1.310 2.625 +2.65 +0.49", "Hf17 2.078 -1.245 2.250 +2.66 +0.61", "Hf18 2.549 -3.458 -0.436 +2.67 +0.59"]}, "references": {"S_O(0)": "One S lies 0.70 Å from a 3-fold site of O, with 4 Hf at 2.37 to 3.05 Å and 8 O at 2.68 to 3.00 Å. The site of O that holds S is of kind 2 of 2, which has 3 Hf at 2.04 to 2.14 Å in the perfect crystal.", "W_Hf(+2)": "One W lies on a 7-fold site of Hf, with 7 O at 1.87 to 2.19 Å."}, "primitive_cell_Å": ["5.1136 0.0000 -0.0068", "0.0000 5.1816 0.0000", "-0.8647 0.0000 5.2237"], "supercell_matrix": [[-1, 2, -1], [1, 2, 1], [2, -1, -1]], "nearest_image_Å": 12.4}, "run_times": ["r²SCAN relaxation in VASP, with core levels and a triplet's single point, 3 runs (144 atoms): 564 to 1,159 s each on 16 vCPUs (AMD EPYC, Intel Xeon).", "r²SCAN relaxation of the perfect cell in VASP, with core levels and Bader charges (144 atoms): 341 s on 16 vCPUs (AMD EPYC).", "r²SCAN single point in VASP, and its Bader charges in critic2, 4 runs (144 atoms): 242 to 360 s each on 16 vCPUs (AMD EPYC, Intel Xeon).", "r²SCAN single points without a core hole and with each, in VASP, from a semilocal warm-up, 5 runs (144 atoms): 305 to 1,101 s each on 16 vCPUs (AMD EPYC, Intel Xeon).", "HSE06 single point without a core hole, in VASP, from a semilocal warm-up, 4 runs (144 atoms): 1,089 to 1,598 s each on 16 vCPUs (AMD EPYC, Intel Xeon).", "HSE06 single point with a core hole, in VASP, from a semilocal warm-up, 8 runs (144 atoms): 1,251 to 1,902 s each on 16 vCPUs (AMD EPYC, Intel Xeon).", "PBEsol single points without a core hole and with each, in VASP, from a semilocal warm-up, 5 runs (144 atoms): 185 to 549 s each on 16 vCPUs (AMD EPYC, Intel Xeon).", "PBEsol single point without a core hole, in VASP, from a semilocal warm-up (144 atoms): 222 s on 16 vCPUs (AMD EPYC)."]}